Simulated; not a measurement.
{"material": "amorphous SiO₂/largely crystalline HfO₂ with an oxide layer of 75% Sr and 25% Zr", "family": "dipole layers between amorphous silica and largely crystalline hafnia", "design": {"dopant": "Sr", "codopant": "Zr", "share": 25}, "added_cations_1e14_per_cm2": {"Sr": 5.44, "Zr": 1.81}, "method": "Learned potentials made this structure. NEP89 quenched the two films, and PET-MAD relaxed them, and then, with every mass set to 25 u, melted the middle of the stack at 5000 K, held it at 3200 K for 4.5 ps, cooled it to 1400 K in 9 ps and then to 100 K, and relaxed it. r²SCAN at 500 eV (PAW, Γ point, dipole correction) then relaxed it for up to 12 steps, towards 0.12 eV/Å. Atoms tagged 0 stayed where the potentials put them, and those tagged 2 moved as one body. The undoped stacks' and crystalline oxides' values were calculated beforehand in the DFT code, with the same PAW files. A threshold shift is the vacuum step of a blank, which is the same stack with a layer of HfO₂, less this stack's.", "check_against_measurements": "This method missed its check: for six elements, differences between mean shifts were 0.32 V off, where 0.25 was allowed and predicting no change gives 0.44. That supports a large change's direction, and not its size. The other quantities are unchecked. Measured with Sr alone, in other stacks: the most negative of five caps of unknown dose (Kirsch et al., Applied Physics Letters, 2008), whose shifts were 0.25 to 0.6 V in size (Sivasubramani et al., VLSI Symposium 2007). No measured shift was compared for Zr.", "limits": "There is no silicon channel, gate metal or fixed charge, and the layer was put at the interface by hand. The potentials have no explicit long-range electrostatics. PET-MAD's energies favour large dipoles more than r²SCAN's do, so it probably exaggerates differences between layers. The slab's free faces can set its gap. The melt's height is fixed by an assumed volume for each oxide, which the added thickness mostly repeats.", "note": "This is one small glass. Its step scatters from glass to glass by 0.6 to 1.2 V, depending on the layer, so only the mean of many is a prediction. A state's shares are as the DFT code divides it among the atoms, and another division would give other shares.", "zero_of_the_shifts": "The blank only adds HfO₂ to HfO₂, which should shift nothing, yet its vacuum step lies 0.26 ± 0.05 V from that of the stack with no layer, for an unknown cause. So the zero of these shifts is unsure by about that much, and those from the blank were mostly more negative than the measured ones.", "threshold_shift_of_all_cells_V": {"mean": -1.057, "standard_error": 0.075, "cells": 128, "mean_from_the_stack_with_no_layer": -0.793}, "r2SCAN": {"vacuum_step_hafnia_less_silica_eV": -0.927, "slab_gap_eV": 4.264, "highest_filled_state_shares": {"O": 0.95, "Si": 0.0, "Hf": 0.03, "Sr": 0.01, "Zr": 0.01}, "lowest_empty_state_shares": {"O": 0.4, "Si": 0.0, "Hf": 0.57, "Sr": 0.0, "Zr": 0.02}, "threshold_shift_V": -0.713, "largest_force_left_eV_per_angstrom": 0.094, "dopants": {"Sr": {"effective_coordination_number": 4.81, "oxygen_bond_angstrom": 2.496, "share_of_its_oxygens_on_Si": 0.58, "share_of_its_oxygens_on_Hf": 0.42}, "Zr": {"effective_coordination_number": 4.86, "oxygen_bond_angstrom": 2.076, "share_of_its_oxygens_on_Si": 0.3, "share_of_its_oxygens_on_Hf": 0.6}}, "Si_O_Si_bridges": 42, "oxygens_on_one_Si": 12, "O_O_bonds": 0}, "HSE06_on_that_structure": {"vacuum_step_hafnia_less_silica_eV": -1.04, "slab_gap_eV": 5.301}, "structure_from_the_learned_potentials": {"cell_angstrom": [10.5, 10.5, 29.0], "elements": "O O Si O Si O Si O O O O Si O Si O O Si O O O O O O Si O O O O Si O O O Si Si Si O O Si O O Si O Si O O Si Si O O Si O Si Si O Si Si O O O O O O O O O O O Si O O Si Si O O Hf Hf O O O Hf Hf O O O O Hf Hf O Hf O Hf Hf O O O O O O O Hf Hf O O O O O O O O O Hf Hf O O O Hf Hf O O Hf O Hf O O O O Hf O Hf Hf O Hf Hf O O O O O Hf O Hf O O O O O O Sr Sr O O Zr Sr O Sr O O Zr Sr Sr O O", "tags": "000011001110110101010000001100001000010110110011101011110100011001001010111221221112122122212111212211112111122112121222212221112221122212121221111111111111111111", "positions_angstrom": [[2.664, 7.051, 7.418], [5.564, 3.476, 7.89], [6.219, 0.589, 6.92], [2.446, 10.055, 8.83], [1.189, 1.471, 15.309], [8.18, 8.906, 11.401], [6.163, 3.412, 6.389], [1.375, 8.033, 5.385], [5.557, 8.291, 11.769], [6.912, 7.048, 10.022], [0.398, 7.219, 12.177], [8.824, 4.387, 7.207], [3.659, 6.661, 12.442], [5.74, 2.869, 11.389], [7.292, 1.156, 8.032], [0.76, 5.199, 10.604], [5.41, 6.345, 5.896], [4.027, 7.2, 9.785], [6.736, 7.254, 5.586], [0.254, 9.662, 10.287], [0.376, 8.959, 7.637], [8.032, 5.595, 7.887], [9.531, 3.603, 8.447], [0.558, 3.048, 8.469], [3.46, 4.846, 8.468], [6.916, 9.828, 6.185], [0.869, 0.109, 16.196], [6.74, 2.047, 10.42], [0.179, 8.973, 6.038], [4.008, 6.889, 5.202], [3.392, 2.081, 8.49], [5.607, 4.732, 5.572], [0.409, 3.77, 11.302], [7.649, 8.38, 6.377], [3.836, 6.4, 8.345], [9.908, 4.815, 6.067], [5.872, 1.86, 5.923], [9.418, 10.018, 11.138], [5.21, 6.528, 7.494], [1.405, 7.572, 9.668], [8.137, 3.853, 12.955], [7.77, 8.082, 7.988], [3.92, 7.843, 11.363], [9.461, 6.86, 9.772], [9.162, 8.438, 5.74], [3.307, 0.58, 7.867], [8.101, 6.823, 8.935], [9.749, 10.483, 12.605], [9.355, 3.796, 11.845], [0.934, 4.253, 5.961], [1.45, 3.436, 12.45], [4.21, 3.451, 8.753], [7.28, 0.791, 9.595], [6.425, 9.908, 9.874], [1.153, 9.056, 9.067], [6.751, 8.52, 10.697], [0.987, 2.714, 5.34], [4.577, 3.451, 10.367], [1.383, 4.032, 7.49], [1.86, 5.415, 5.328], [4.829, 0.07, 7.616], [0.848, 2.757, 10.043], [8.766, 0.62, 10.147], [2.594, 0.757, 6.412], [7.766, 3.491, 6.408], [5.105, 1.852, 12.43], [0.278, 0.039, 5.532], [2.464, 6.873, 5.798], [3.046, 9.161, 11.658], [0.528, 1.597, 7.721], [0.354, 6.77, 10.647], [1.073, 1.298, 6.191], [4.667, 8.309, 17.951], [1.934, 8.897, 18.416], [8.794, 5.249, 19.738], [2.46, 8.694, 23.378], [0.99, 8.697, 21.984], [4.902, 5.073, 17.946], [8.96, 8.705, 21.777], [2.462, 1.692, 23.377], [8.535, 8.759, 19.656], [10.127, 0.023, 20.067], [7.592, 5.343, 18.061], [1.314, 10.446, 23.798], [7.334, 3.731, 16.272], [2.461, 5.19, 23.375], [10.378, 3.444, 22.262], [7.371, 0.448, 15.556], [7.715, 5.196, 23.362], [3.759, 6.943, 23.747], [5.124, 6.945, 22.272], [3.704, 1.843, 19.659], [3.758, 10.444, 23.753], [10.166, 3.312, 20.183], [2.317, 4.711, 17.781], [10.314, 5.041, 18.385], [8.961, 1.695, 21.78], [7.655, 3.501, 19.866], [0.993, 5.193, 21.979], [5.122, 10.444, 22.274], [3.556, 5.166, 19.595], [7.341, 8.55, 18.028], [4.392, 10.438, 19.908], [2.405, 3.497, 19.982], [3.707, 8.698, 21.792], [7.538, 6.932, 19.94], [10.1, 6.991, 20.049], [4.994, 3.452, 20.095], [4.65, 2.376, 17.757], [6.236, 8.696, 21.978], [5.125, 3.444, 22.271], [0.915, 3.283, 18.59], [9.969, 1.805, 17.991], [6.238, 1.693, 21.985], [1.991, 1.35, 18.76], [10.38, 6.945, 22.26], [3.556, 8.484, 19.544], [9.011, 6.948, 23.73], [6.568, 10.443, 23.796], [7.713, 8.696, 23.363], [8.964, 5.197, 21.777], [6.21, 6.986, 18.237], [1.314, 3.445, 23.798], [9.01, 10.448, 23.74], [3.71, 1.692, 21.791], [2.302, 6.721, 19.487], [0.638, 10.422, 18.165], [9.926, 8.742, 18.14], [7.716, 1.694, 23.368], [10.376, 10.448, 22.265], [3.758, 3.44, 23.747], [3.589, 3.825, 16.566], [8.664, 1.631, 19.665], [6.238, 5.196, 21.977], [6.569, 3.448, 23.793], [1.317, 6.942, 23.793], [4.85, 6.851, 20.078], [9.009, 3.446, 23.733], [0.565, 7.053, 18.236], [3.71, 5.191, 21.791], [6.416, 3.554, 18.27], [0.992, 1.696, 21.982], [6.57, 6.947, 23.791], [7.53, 10.488, 19.857], [10.265, 2.254, 15.208], [6.687, 6.714, 16.04], [6.664, 4.053, 12.116], [1.894, 5.47, 13.511], [2.78, 1.387, 11.835], [10.064, 6.606, 16.41], [3.833, 4.812, 14.942], [8.3, 5.652, 16.015], [1.135, 9.214, 13.37], [2.108, 2.546, 16.193], [7.12, 0.393, 13.222], [8.207, 5.157, 13.956], [7.978, 2.512, 13.819], [8.406, 2.016, 15.95], [6.005, 10.41, 17.59], [5.61, 5.958, 13.76], [1.929, 0.941, 13.99], [7.417, 1.824, 17.962]]}, "structure_after_r2SCAN": {"cell_angstrom": [10.5, 10.5, 29.0], "elements": "O O Si O Si O Si O O O O Si O Si O O Si O O O O O O Si O O O O Si O O O Si Si Si O O Si O O Si O Si O O Si Si O O Si O Si Si O Si Si O O O O O O O O O O O Si O O Si Si O O Hf Hf O O O Hf Hf O O O O Hf Hf O Hf O Hf Hf O O O O O O O Hf Hf O O O O O O O O O Hf Hf O O O Hf Hf O O Hf O Hf O O O O Hf O Hf Hf O Hf Hf O O O O O Hf O Hf O O O O O O Sr Sr O O Zr Sr O Sr O O Zr Sr Sr O O", "tags": "000011001110110101010000001100001000010110110011101011110100011001001010111221221112122122212111212211112111122112121222212221112221122212121221111111111111111111", "positions_angstrom": [[2.664, 7.051, 7.418], [5.564, 3.476, 7.89], [6.219, 0.589, 6.92], [2.446, 10.055, 8.83], [1.223, 1.323, 14.867], [8.199, 8.897, 11.413], [6.163, 3.412, 6.389], [1.375, 8.033, 5.385], [5.594, 8.272, 11.74], [6.971, 6.971, 10.039], [0.405, 7.145, 12.103], [8.824, 4.387, 7.207], [3.602, 6.777, 12.458], [5.623, 2.837, 11.354], [7.292, 1.156, 8.032], [0.749, 5.168, 10.436], [5.41, 6.345, 5.896], [4.061, 7.182, 9.778], [6.736, 7.254, 5.586], [0.182, 9.7, 10.174], [0.376, 8.959, 7.637], [8.032, 5.595, 7.887], [9.531, 3.603, 8.447], [0.558, 3.048, 8.469], [3.46, 4.846, 8.468], [6.916, 9.828, 6.185], [0.896, -0.144, 15.582], [6.454, 1.842, 10.39], [0.179, 8.973, 6.038], [4.008, 6.889, 5.202], [3.392, 2.081, 8.49], [5.607, 4.732, 5.572], [0.43, 3.765, 11.197], [7.649, 8.38, 6.377], [3.836, 6.4, 8.345], [9.908, 4.815, 6.067], [5.872, 1.86, 5.923], [9.445, 10.021, 11.181], [5.21, 6.528, 7.494], [1.449, 7.599, 9.657], [8.186, 3.574, 12.623], [7.77, 8.082, 7.988], [3.931, 7.874, 11.323], [9.512, 6.902, 9.69], [9.162, 8.438, 5.74], [3.307, 0.58, 7.867], [8.132, 6.819, 8.914], [9.975, 10.387, 12.6], [9.333, 3.599, 11.47], [0.934, 4.253, 5.961], [1.388, 3.498, 12.414], [4.21, 3.451, 8.753], [7.253, 0.726, 9.585], [6.469, 9.792, 9.796], [1.149, 9.067, 9.055], [6.81, 8.451, 10.677], [0.987, 2.714, 5.34], [4.512, 3.504, 10.356], [1.383, 4.032, 7.49], [1.86, 5.415, 5.328], [4.829, 0.07, 7.616], [0.952, 2.727, 9.996], [8.675, 0.666, 10.301], [2.594, 0.757, 6.412], [7.766, 3.491, 6.408], [4.904, 1.939, 12.437], [0.278, 0.039, 5.532], [2.464, 6.873, 5.798], [3.136, 9.248, 11.508], [0.528, 1.597, 7.721], [0.388, 6.743, 10.57], [1.073, 1.298, 6.191], [4.813, 7.861, 17.243], [2.145, 8.46, 17.646], [8.945, 4.821, 19.082], [2.677, 8.277, 22.697], [1.206, 8.28, 21.304], [4.977, 4.676, 17.315], [9.177, 8.288, 21.096], [2.679, 1.275, 22.696], [8.748, 8.363, 18.998], [10.304, -0.429, 19.398], [7.609, 4.92, 17.543], [1.531, 10.028, 23.118], [7.571, 3.344, 15.757], [2.678, 4.773, 22.694], [10.594, 3.026, 21.581], [7.358, 0.063, 15.007], [7.931, 4.778, 22.681], [3.976, 6.526, 23.067], [5.341, 6.527, 21.591], [3.828, 1.443, 18.967], [3.975, 10.026, 23.072], [10.356, 2.987, 19.492], [2.308, 4.665, 17.133], [10.174, 4.54, 17.444], [9.178, 1.277, 21.099], [7.81, 3.058, 19.254], [1.21, 4.776, 21.298], [5.339, 10.027, 21.594], [3.711, 4.833, 18.99], [7.499, 8.224, 17.419], [4.562, 10.038, 19.192], [2.578, 3.133, 19.122], [3.923, 8.281, 21.111], [7.771, 6.567, 19.311], [10.36, 6.423, 19.344], [5.151, 3.053, 19.438], [4.722, 1.999, 17.096], [6.453, 8.278, 21.298], [5.342, 3.026, 21.591], [1.002, 2.918, 17.819], [10.071, 1.372, 17.362], [6.455, 1.275, 21.304], [2.092, 0.873, 18.198], [10.596, 6.528, 21.58], [3.744, 8.103, 18.861], [9.228, 6.53, 23.049], [6.785, 10.025, 23.116], [7.93, 8.279, 22.683], [9.181, 4.779, 21.096], [6.423, 6.637, 17.616], [1.531, 3.027, 23.118], [9.226, 10.03, 23.059], [3.927, 1.274, 21.11], [2.506, 6.413, 18.992], [0.789, 9.971, 17.542], [10.138, 8.24, 17.481], [7.933, 1.276, 22.687], [10.593, 10.03, 21.584], [3.975, 3.023, 23.067], [3.661, 3.6, 16.061], [8.803, 1.217, 19.022], [6.455, 4.778, 21.297], [6.786, 3.031, 23.112], [1.533, 6.525, 23.112], [5.067, 6.48, 19.413], [9.226, 3.029, 23.052], [0.876, 6.575, 17.553], [3.927, 4.773, 21.111], [6.537, 3.133, 17.678], [1.209, 1.278, 21.302], [6.787, 6.529, 23.111], [7.719, 10.071, 19.266], [10.331, 2.118, 14.697], [7.051, 6.328, 15.551], [6.682, 3.966, 11.927], [1.758, 5.516, 13.572], [2.676, 1.38, 11.509], [10.601, 6.216, 15.633], [3.928, 4.548, 14.47], [8.678, 5.221, 15.61], [1.304, 9.076, 13.317], [2.021, 2.351, 15.927], [6.578, 0.196, 12.868], [8.48, 4.809, 13.637], [7.948, 2.155, 13.324], [8.491, 1.594, 15.369], [6.078, 10.018, 16.982], [5.705, 5.851, 13.482], [2.168, 0.887, 13.675], [7.493, 1.393, 17.371]]}, "run_times": ["melt and quench of 2 cells with the learned potential PET-MAD, 64 runs (162 atoms): 3,407 to 6,170 s each on 4 vCPUs (AMD EPYC).", "r²SCAN relaxation, 128 runs (162 atoms): 111 to 1,262 s each on 16 vCPUs (AMD EPYC, Intel Xeon).", "HSE06 single point, 4 runs (162 atoms): 439 to 702 s each on 16 vCPUs (AMD EPYC)."]}